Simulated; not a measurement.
{"series": "Core levels after adsorption of CHx on bare NiAl(110)", "what_changes": "the number of H", "about": "These values are gathered from the members' own records, and the series may have further members that aren't given here. A pair of members is compared in the methods that have both. The methods disagree on it if two put it in opposite orders, each by more than any stated margin, and it's otherwise too close to tell if one is within that margin. Signs are counted likewise. A percentage is null where the mean size is within the margin. Agreement between methods doesn't show that they're right.", "quantities": [{"quantity": "C 1s binding energy from the Fermi level, in eV", "methods_and_checks": ["Plane-wave PAW DFT in VASP 6.6.1, as the difference of total energies with and without a core hole, corrected on a surface for the hole's periodic images. Each functional takes the same structure, which r²SCAN+rVV10 in our DFT code relaxed, mostly from a learned potential's proposal. Each element's binding energies are tied to one measured line, so the functionals' agreement on their size shows little, and it's their changes between members that test them. The runs have a frozen core, and on our test molecules r²SCAN's 2p shifts of Al, Si, P and S were on average 6 to 7% larger than all-electron PySCF's, by up to 0.6 eV, and some metals' were off by as large a share or more. A small shift whose initial- and final-state parts nearly cancel can be off by a larger one. A member with unlike atoms of an element gives the sort that its note names. Unless the quantity names an element, that atom can be of another element from one member to the next, as the one that binds comes first. Outside metals each face has its own zero, its vacuum level, so a change of binding energy between faces includes that of their potentials, and spectra wouldn't show it as it stands. Members can differ in their site and coverage, and their own records have the known errors."], "members": [{"member": "CH2", "note": "1s of C in CH2, bonded to 2 H, and to 2 Ni and Al of the surface; its sort is unchecked against measurements", "r²SCAN": 283.0, "RPBE": 283.11, "PBEsol": 283.25}, {"member": "CH3", "note": "1s of C in CH3, bonded to 3 H, and to Al and 2 Ni of the surface; its sort is unchecked against measurements", "r²SCAN": 284.04, "RPBE": 284.11, "PBEsol": 284.18}], "agreement": {"margin": 0.1, "all methods": {"on_each_member's_sign": {"agree": 2, "disagree": 0}, "on_each_pair's_order": {"agree": 1, "disagree": 0}}, "RPBE against r²SCAN": {"on_each_member's_sign": {"agree": 2, "disagree": 0}, "on_each_pair's_order": {"agree": 1, "disagree": 0}, "mean_difference": 0.09, "mean_absolute_difference_as_percent_of_the_mean_size": 0.0, "mean_absolute_difference_in_changes_between_members_as_percent_of_their_mean_size": 3.8}, "PBEsol against r²SCAN": {"on_each_member's_sign": {"agree": 2, "disagree": 0}, "on_each_pair's_order": {"agree": 1, "disagree": 0}, "mean_difference": 0.195, "mean_absolute_difference_as_percent_of_the_mean_size": 0.1, "mean_absolute_difference_in_changes_between_members_as_percent_of_their_mean_size": 10.6}}}, {"quantity": "shift from the substrate's own line, of a surface atom that the species has changed, in eV", "methods_and_checks": ["Plane-wave PAW DFT in VASP 6.6.1, as the difference of total energies with and without a core hole, corrected on a surface for the hole's periodic images. Each functional takes the same structure, which r²SCAN+rVV10 in our DFT code relaxed, mostly from a learned potential's proposal. Each element's binding energies are tied to one measured line, so the functionals' agreement on their size shows little, and it's their changes between members that test them. The runs have a frozen core, and on our test molecules r²SCAN's 2p shifts of Al, Si, P and S were on average 6 to 7% larger than all-electron PySCF's, by up to 0.6 eV, and some metals' were off by as large a share or more. A small shift whose initial- and final-state parts nearly cancel can be off by a larger one. A member with unlike atoms of an element gives the sort that its note names. Unless the quantity names an element, that atom can be of another element from one member to the next, as the one that binds comes first. Outside metals each face has its own zero, its vacuum level, so a change of binding energy between faces includes that of their potentials, and spectra wouldn't show it as it stands. Members can differ in their site and coverage, and their own records have the known errors."], "members": [{"member": "CH2", "note": "2p3/2 of surface Ni bonded to 6 Al and 4 Ni, and to C of the species; its sort is unchecked against measurements", "r²SCAN": -0.07, "RPBE": -0.09, "PBEsol": -0.09}, {"member": "CH3", "note": "2p3/2 of surface Ni bonded to 6 Al and 4 Ni, and to C of the species; its sort is unchecked against measurements", "r²SCAN": -0.32, "RPBE": -0.31, "PBEsol": -0.3}], "agreement": {"margin": 0.1, "all methods": {"on_each_member's_sign": {"agree": 1, "disagree": 0, "too_close_to_tell": 1}, "on_each_pair's_order": {"agree": 1, "disagree": 0}}, "RPBE against r²SCAN": {"on_each_member's_sign": {"agree": 1, "disagree": 0, "too_close_to_tell": 1}, "on_each_pair's_order": {"agree": 1, "disagree": 0}, "mean_difference": -0.005, "mean_absolute_difference_as_percent_of_the_mean_size": 7.7, "mean_absolute_difference_in_changes_between_members_as_percent_of_their_mean_size": 12.0}, "PBEsol against r²SCAN": {"on_each_member's_sign": {"agree": 1, "disagree": 0, "too_close_to_tell": 1}, "on_each_pair's_order": {"agree": 1, "disagree": 0}, "mean_difference": 0.0, "mean_absolute_difference_as_percent_of_the_mean_size": 10.3, "mean_absolute_difference_in_changes_between_members_as_percent_of_their_mean_size": 16.0}}}]}